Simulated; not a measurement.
{"formula": "MgGe(BO3)2", "space_group": "R-3", "property": "infrared spectrum", "method": {"name": "r²SCAN, from the harmonic vibrations at Γ and the Born charges", "program": "dft", "known_error": "In our tests of r²SCAN on 200 measured infrared and Raman lines of 41 crystals, half of the frequencies were within 1.6% and nine in ten within 7%, soft ones worst, but no intensity was compared with a measurement."}, "notes": ["By symmetry, the optical modes are 4Ag + 4Eg, seen in Raman spectra alone; and 5Au + 5Eu, seen in infrared spectra alone.", "Only a few kinds of bond are examined in naming a mode's motion, so it may also stretch others.", "The lines are at their harmonic, transverse frequencies. Stability away from Γ wasn't calculated. Intensities are areas, averaged over directions and for a mole of the formula as it's written. A relative one has the largest as 100, and is null where symmetry forbids the line. Brackets give the direction of the field that is absorbed. Only the main shares of the kinetic energy are given.", "The remaining notes are on the crystal's structure and ground state.", "The gap in r²SCAN is typically 20 to 30% too narrow, by our tests."], "values": {"infrared_active_lines": 10, "strongest_line_cm-1": 1251, "its_intensity_km_per_mol": 4933, "total_intensity_km_per_mol": 8407, "highest_polar_longitudinal_frequency_cm-1": 1431, "lines": [{"frequency_cm-1": 273, "symmetry": "Eu (⊥ c)", "relative_intensity": 5, "raman_active": false, "kinetic_energy": "O 42%, Mg 40%, Ge 17%"}, {"frequency_cm-1": 286, "symmetry": "Eg", "relative_intensity": null, "raman_active": true, "kinetic_energy": "O 87%", "motion": "shifts BO₃ groups"}, {"frequency_cm-1": 291, "symmetry": "Au (∥ c)", "relative_intensity": 11, "raman_active": false, "kinetic_energy": "O 44%, Mg 44%"}, {"frequency_cm-1": 314, "symmetry": "Eu (⊥ c)", "relative_intensity": 5, "raman_active": false, "kinetic_energy": "O 42%, Mg 38%, Ge 20%"}, {"frequency_cm-1": 377, "symmetry": "Au (∥ c)", "relative_intensity": 0, "raman_active": false, "kinetic_energy": "Ge 45%, Mg 43%"}, {"frequency_cm-1": 400, "symmetry": "Ag", "relative_intensity": null, "raman_active": true, "kinetic_energy": "O 81%, B 19%", "motion": "shifts BO₃ groups"}, {"frequency_cm-1": 406, "symmetry": "Eu (⊥ c)", "relative_intensity": 28, "raman_active": false, "kinetic_energy": "O 54%, Ge 28%", "motion": "stretches Ge–O"}, {"frequency_cm-1": 429, "symmetry": "Eg", "relative_intensity": null, "raman_active": true, "kinetic_energy": "O 96%", "motion": "turns BO₃ groups"}, {"frequency_cm-1": 454, "symmetry": "Au (∥ c)", "relative_intensity": 1, "raman_active": false, "kinetic_energy": "O 71%, B 16%", "motion": "turns BO₃ groups"}, {"frequency_cm-1": 492, "symmetry": "Ag", "relative_intensity": null, "raman_active": true, "kinetic_energy": "O 75%, B 25%", "motion": "turns BO₃ groups"}, {"frequency_cm-1": 677, "symmetry": "Eg", "relative_intensity": null, "raman_active": true, "kinetic_energy": "O 93%", "motion": "bends BO₃ groups"}, {"frequency_cm-1": 705, "symmetry": "Eu (⊥ c)", "relative_intensity": 5, "raman_active": false, "kinetic_energy": "O 90%", "motion": "bends BO₃ groups"}, {"frequency_cm-1": 713, "symmetry": "Au (∥ c)", "relative_intensity": 14, "raman_active": false, "kinetic_energy": "B 69%, O 30%", "motion": "bends BO₃ groups"}, {"frequency_cm-1": 748, "symmetry": "Ag", "relative_intensity": null, "raman_active": true, "kinetic_energy": "B 55%, O 45%", "motion": "bends BO₃ groups"}, {"frequency_cm-1": 953, "symmetry": "Ag", "relative_intensity": null, "raman_active": true, "kinetic_energy": "O 100%", "motion": "stretches B–O symmetrically"}, {"frequency_cm-1": 964, "symmetry": "Au (∥ c)", "relative_intensity": 0, "raman_active": false, "kinetic_energy": "O 100%", "motion": "stretches B–O symmetrically"}, {"frequency_cm-1": 1250, "symmetry": "Eg", "relative_intensity": null, "raman_active": true, "kinetic_energy": "B 76%, O 24%", "motion": "stretches B–O antisymmetrically"}, {"frequency_cm-1": 1251, "symmetry": "Eu (⊥ c)", "relative_intensity": 100, "raman_active": false, "kinetic_energy": "B 74%, O 26%", "motion": "stretches B–O antisymmetrically"}]}, "structure": {"cell": {"a": 4.573, "c": 14.405}, "sites": [["Mg", "3a", 0, 0, 0], ["Ge", "3b", 0, 0, 0.5], ["B", "6c", 0, 0, 0.2418], ["O", "18f", 0.0219, 0.3112, 0.2441]], "relaxed_in": "r²SCAN", "starting_structure": "a calculated one, made by putting other elements into a structure from the Materials Project or the Crystallography Open Database and relaxing it with the learned potential PET-OMat"}, "ground_state": {"method": "r²SCAN", "program": "dft", "energy_above_hull_meV_per_atom": 0, "magnetic_order": "none"}, "notes_on_the_results": {"notes": ["The Born charges, as means over directions and each element's atoms, are 2.29 for Mg, 4.04 for Ge, 2.25 for B and −1.81 for O. A line's dipole needn't follow from the mean Born charges, since their principal values run from 1.06 to 2.85 for B and from −2.56 to −1.19 for O."]}, "run_times": {"this_property": ["r²SCAN DFPT Γ-point phonons, permittivity and Born charges with their ground state (10 atoms, 100 k-points, further k-points of its own for the field's response): 15 s on 16 vCPUs (Intel Xeon)."]}}